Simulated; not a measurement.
{"formula": "Mn9Co7", "space_group": "Pm-3m", "property": "electric field gradients and quadrupole couplings", "method": {"name": "r²SCAN", "program": "dft", "known_error": "In our tests on 74 crystals, none a known magnet or with a U, 83 quadrupole couplings lay typically 10% from the measured ones, but small ones can be far off, and in four salts with nearly degenerate d orbitals Fe's Mössbauer splittings were mostly 1.6 to 3 times too large."}, "notes": ["The gradients are those of the magnetic state, whose order, uneven filling of the orbitals or slight distortion can give a site a gradient or an asymmetry that the structure's symmetry forbids. An NQR line leaves out the hyperfine field of that order, which would split it.", "The remaining notes are on the crystal's structure and ground state.", "r²SCAN puts the magnetic metals Cr, Fe and Co too low in energy beside many of their compounds, so one that has been made can seem unstable, most of all where that element is among its competing phases.", "r²SCAN can give a metal moments that are too large, or that the real one lacks, and can choose the wrong order.", "r²SCAN's large moments on Mn made several metals' volumes over 5% too large in our tests."], "caution": "Some of these results are doubtful; see the notes after them.", "structure": {"cell": {"a": 5.742}, "sites": [["Mn", "1a", 0, 0, 0], ["Mn", "8g", 0.2543, 0.2543, 0.2543], ["Co", "1b", 0.5, 0.5, 0.5], ["Co", "3c", 0, 0.5, 0.5], ["Co", "3d", 0.5, 0, 0]], "relaxed_in": "r²SCAN", "starting_structure": "a guess, made by putting other elements into another crystal's structure, and relaxing or resizing it with learned potentials"}, "values": {"sites": null}, "ground_state": {"method": "r²SCAN", "program": "dft", "energy_above_hull_meV_per_atom": 56, "magnetic_order": "ferrimagnetic"}, "notes_on_the_results": {"notes": ["The gradients are for atoms at rest. Vzz is the tensor's principal value of largest size, in 10²¹ V/m², and η its asymmetry. C_Q is the size of eQVzz/h, for ⁵⁹Co, which has spin 7/2 and Q = +420 mb (Stone, IAEA, INDC(NDS)-0833, 2021). A site's number counts its element's sites in the structure's order. None is given as a value, since a gradient at Co didn't settle.", "Co1 has no gradient.", "The gradient at Co2 didn't settle, since its Vzz of about +0.17 changes by 0.07 on a coarser mesh of k-points.", "At Co3, Vzz = +4.17 along ⟨100⟩ and η = 0, so ⁵⁹Co has C_Q = 42.4 MHz and its highest NQR line at 9.08 MHz.", "By Löwdin's projections, Co3's d orbitals hold 7.87 electrons, and dxy + dx²−y² − (dxz + dyz)/2 − dz² is +0.05, with z along the axis of Vzz. These counts move charge from anions to cations, so they compare only between sites with like neighbours, and to about 0.03 electron. A positive imbalance makes Vzz more positive, but uneven p orbitals, which aren't counted, often outweigh it.", "Vzz at other sites: Mn1 0 by symmetry, Mn2 +0.84.", "At another element's site that isn't called unsure, a coarser mesh of k-points may change the gradient by up to a quarter, or by 0.04 × 10²¹ V/m² where it is small."]}, "run_times": {"this_property": ["r²SCAN single point with electric field gradients, 2 runs (16 atoms, spin-polarised): 19 s (500 k-points) and 36 s (11×11×11 k-mesh) on 16 vCPUs (AMD EPYC).", "r²SCAN single point (16 atoms, 500 k-points, spin-polarised): 32 s on 16 vCPUs (AMD EPYC).", "Together these used 23 vCPU-minutes."]}}